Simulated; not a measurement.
{"formula": "Be2(BO3)F", "space_group": "R-3c", "property": "spin–orbit splittings at the band edges", "method": {"name": "r²SCAN with spin–orbit coupling", "program": "dft", "known_error": "In our tests on 11 semiconductors with no atom heavier than tellurium, r²SCAN's split-off energies were typically 5% under the measured ones (in Carrier and Wei, arXiv:cond-mat/0403409), while its gaps are usually too narrow, and its spin splittings have had only one test against measurement (Sakano et al., arXiv:1205.3005)."}, "notes": ["The bands, and so the gap, were made self-consistent with spin–orbit coupling, with no atom moved.", "The crystal has an inversion, which with time reversal keeps every level twofold, so no band's spins are split.", "The remaining notes are on the crystal's structure and ground state.", "The gap in r²SCAN is typically 20 to 30% too narrow, by our tests."], "structure": {"cell": {"a": 4.438, "c": 24.951}, "sites": [["Be", "12c", 0, 0, 0.0629], ["B", "6a", 0, 0, 0.25], ["O", "18e", 0.3087, 0, 0.25], ["F", "6b", 0, 0, 0]], "relaxed_in": "r²SCAN", "starting_structure": "a measured one from the Crystallography Open Database"}, "values": {"r²SCAN_gap_without_the_coupling_eV": 6.87, "r²SCAN_gap_with_the_coupling_eV": 6.87, "valence_top_at": "Γ", "conduction_bottom_at": "Γ", "valence_spin_splitting_meV": 0, "valence_spin_splitting_coefficient_α_eV_Å": 0, "conduction_spin_splitting_meV": 0, "conduction_spin_splitting_coefficient_α_eV_Å": 0}, "ground_state": {"method": "r²SCAN", "program": "dft", "energy_above_hull_meV_per_atom": 0, "magnetic_order": "none"}, "notes_on_the_results": {"notes": ["Without the coupling, neither edge is a threefold level that lies clear of the other bands, so no split-off energy is given."]}, "run_times": {"this_property": ["r²SCAN+SOC single point with band energies (14 atoms, 64 k-points, with a search for the band edges over many further k-points): 6 s on 16 vCPUs (AMD EPYC)."]}}